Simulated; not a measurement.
{"case": "H as an interstitial at the interface of Al₀.₅Ga₀.₅As on GaAs(001)", "method": "The results below are calculated by density functional theory, and not measured. Each follows the name of its functional. The learned potential PET-MAD relaxed 135 starting structures. From its lowest, the roomiest holes, forms found in other regions and displacements of the best, r²SCAN in our DFT code (PAW, 500 eV, Gaussian smearing of 0.1 eV) relaxed 32 to 0.02 eV/Å on a shifted 3×3 k-mesh, and gave the listed sites' values on 7×7. The cell keeps the clean superlattice's size. HSE06, also in our DFT code, ran on the whole cell at r²SCAN's structures. Its value is its difference from r²SCAN on 2×2, added to r²SCAN's. Taking that on 2×2 with another shift instead moves the energies and shifts that are given by up to 0.06 eV. Band edges are the bulk crystal's in the same functional, placed in the cell by the potential at its atoms. A site has spin only where a moment is given, but HSE06 also allows it on the others that have no wide gap. Nothing has spin–orbit coupling.", "check_against_measurements": "Eight partition energies, of B, P and As between Si or Ge and SiGe and of Be and Zn at junctions on GaAs and InP, were compared with values worked out from measured concentrations, after scaling to the measured alloy where that differed. r²SCAN had the preferred side right in all eight and missed them by 0.05 eV (root mean square), and HSE06 by 0.07 eV, against 0.12 eV for guessing no preference. Arsenic was tested only against Ge, and the values on Si are means over two ordered alloys, of which that with 25% Ge gave P no preference. No measurement tested the segregation energies to the interface itself, the shifts, the offsets, any interstitial, any other dopant or host, or any other sort of junction.", "numerical_checks": "In 13 cases at such junctions, r²SCAN single points in VASP came within 0.02 eV of our DFT code's for one segregation energy each and any shift, and a finer k-mesh moved those by up to 0.02 eV. A longer search found no lower site for that energy. In eight more, with Li, Na, Cu, Br, Tl, Pb, Sc and Cd, r²SCAN in VASP came within 0.03 eV.", "limits": "This is one ordered interface at 0 K, with one dopant atom in each cell. It has no steps, dislocations, vacancies, clusters or second phases, which can dominate a real sample, and nothing tests whether so much of the dopant would dissolve.", "interface": "Calculated figures here are r²SCAN's, unless another method is named. The cell is a coherent (001) superlattice of 28 Å of GaAs and 28 Å of Al₀.₅Ga₀.₅As, in the zinc-blende structure, at r²SCAN's lattice constant of GaAs (a = 5.667 Å). The Al₀.₅Ga₀.₅As is compressed by 0.1% in the plane. The Al₀.₅Ga₀.₅As is an ordered stand-in for the random alloy, in which every As has two Al and two Ga neighbours. Its cations have the CuAu order, along an axis in the interface's plane. The two crystals share a plane of As at each interface, which is counted with the crystal below it. The atoms and the period were relaxed in r²SCAN from the ideal lattice's sites. No intermixed or stepped interface was tried, and there are no dislocations.", "definitions": "The segregation energy is that of the cell with H on the lowest site found at the interface, less that with it on the lowest found in one side's interior, both as an interstitial. It is negative where the dopant prefers the interface, which reaches from about 3.5 Å under the boundary to 3.6 Å over it. The boundary is the height at which GaAs, below, meets Al₀.₅Ga₀.₅As. The energies in sites count from that lowest site at the interface. Every cell is neutral and has one dopant, so in an interior too the dopants form a sheet. Its carriers can pass to the other side, 1 to 2 nm away, so that reference isn't a bulk crystal's at a set Fermi level. The shift is the rise that the dopant gives to the bands of Al₀.₅Ga₀.₅As against those of GaAs, from the electrostatic potential at each side's deep atoms, followed along its slope to the boundary. Only one of the cell's two interfaces is doped. An offset is the edge of Al₀.₅Ga₀.₅As less that of GaAs. It wasn't tried in place of Ga, As or Al, where it may lie lower.", "warnings": ["There is no value at a lower density, so how far the results are from a lone dopant's is untested."], "dopant_density_in_1e14_per_cm2": 1.56, "segregation_energy_eV": {"from the interior of GaAs": {"r2SCAN": -0.07, "HSE06": -0.07}, "from the interior of Al₀.₅Ga₀.₅As": {"r2SCAN": 0.04, "HSE06": 0.07}}, "band_offset_shift_eV": {"r2SCAN": null, "HSE06": null}, "lowest_site_at_the_interface": {"relaxed_in": "r2SCAN", "place": "the interface", "sort": "as an interstitial", "height_over_the_boundary_A": 2.2, "neighbours": "1 Ga at 1.67 Å and 1 As at 1.69 Å"}, "partition_energy_eV": {"inside Al₀.₅Ga₀.₅As less inside GaAs": {"r2SCAN": -0.11, "HSE06": -0.13}}, "band_offsets_eV": {"r2SCAN": {"clean": {"valence": -0.25, "conduction": 0.26}}, "HSE06": {"clean": {"valence": -0.25, "conduction": 0.24}}}, "sites": [{"relaxed_in": "r2SCAN", "place": "the interior of GaAs", "sort": "as an interstitial", "height_over_the_boundary_A": -14.8, "neighbours": "1 Ga at 1.67 Å and 1 As at 1.69 Å", "counts_as_the_interface": false, "energy_eV": {"r2SCAN": 0.07, "HSE06": 0.07}}, {"relaxed_in": "r2SCAN", "place": "the interior of GaAs", "sort": "as an interstitial", "height_over_the_boundary_A": -13.5, "neighbours": "1 Ga at 1.67 Å and 1 As at 1.69 Å", "counts_as_the_interface": false, "energy_eV": {"r2SCAN": 0.07}}, {"relaxed_in": "r2SCAN", "place": "the interface", "sort": "as an interstitial", "height_over_the_boundary_A": -2.2, "neighbours": "1 Ga at 1.67 Å and 1 As at 1.68 Å", "counts_as_the_interface": true, "energy_eV": {"r2SCAN": 0.05}, "band_offset_shift_eV": {"r2SCAN": null}}, {"relaxed_in": "r2SCAN", "place": "the interface", "sort": "as an interstitial", "height_over_the_boundary_A": -0.7, "neighbours": "1 Ga at 1.67 Å and 1 As at 1.69 Å", "counts_as_the_interface": true, "energy_eV": {"r2SCAN": 0.04}, "band_offset_shift_eV": {"r2SCAN": null}}, {"relaxed_in": "r2SCAN", "place": "the interface", "sort": "as an interstitial", "height_over_the_boundary_A": 0.6, "neighbours": "1 Ga at 1.67 Å and 1 As at 1.68 Å", "counts_as_the_interface": true, "energy_eV": {"r2SCAN": 0.0, "HSE06": 0.0}, "band_offset_shift_eV": {"r2SCAN": null, "HSE06": null}}, {"relaxed_in": "r2SCAN", "place": "the interface", "sort": "as an interstitial", "height_over_the_boundary_A": 2.2, "neighbours": "1 Ga at 1.67 Å and 1 As at 1.69 Å", "counts_as_the_interface": true, "energy_eV": {"r2SCAN": 0.0, "HSE06": 0.0}, "band_offset_shift_eV": {"r2SCAN": null, "HSE06": null}}, {"relaxed_in": "r2SCAN", "place": "the interior of Al₀.₅Ga₀.₅As", "sort": "as an interstitial", "height_over_the_boundary_A": 11.4, "neighbours": "2 Al at 1.98 to 2.02 Å and 1 As at 2.24 Å", "moment_muB": {"r2SCAN": 1.0}, "counts_as_the_interface": false, "energy_eV": {"r2SCAN": -0.04}}, {"relaxed_in": "r2SCAN", "place": "the interior of Al₀.₅Ga₀.₅As", "sort": "as an interstitial", "height_over_the_boundary_A": 14.2, "neighbours": "2 Al at 2.00 to 2.01 Å and 1 As at 2.24 Å", "moment_muB": {"r2SCAN": 1.0}, "counts_as_the_interface": false, "energy_eV": {"r2SCAN": -0.04, "HSE06": -0.07}}], "change_in_an_electrons_potential_energy": {"about": "In r²SCAN, with the dopant on that lowest site: the median over the other atoms in slices of 4 Å, against the deep atoms of GaAs.", "height_over_the_boundary_A": [-26, -22, -18, -14, -10, -6, -1, 2, 6, 10, 14, 18, 22, 26, 28], "eV": [0.02, 0.01, 0.01, 0.0, -0.01, -0.02, -0.05, -0.08, -0.03, 0.01, 0.02, 0.02, 0.02, 0.02, 0.02]}, "why_null": ["For r²SCAN's shift, HSE06's shift and a shift in sites: the doped cell has a partly filled band or bent bands, so that the shift depends on where it's read."], "structures": {"about": "Cartesian positions in Å, both relaxed in r²SCAN. The doped one has the lowest site at the interface, and began from PET-MAD's relaxed structure. Atoms count from 1.", "cell": [[8.0147, 0.0, 0.0], [0.0, 8.0147, 0.0], [0.0, 0.0, 56.7324]], "boundary_z": 27.62, "clean": ["Ga 0.001 0.000 0.704", "Ga 4.008 4.008 0.704", "Ga 4.007 0.001 0.701", "Ga 0.001 4.008 0.701", "As 2.005 0.001 2.119", "As 6.013 4.009 2.119", "As 6.011 -0.002 2.119", "As 2.004 4.005 2.119", "Ga 2.004 2.003 3.536", "Ga 6.013 6.011 3.536", "Ga 2.005 6.011 3.534", "Ga 6.011 2.003 3.533", "As 4.008 2.004 4.951", "As 0.002 6.010 4.951", "As 4.009 6.010 4.951", "As 0.000 2.002 4.951", "Ga 0.001 -0.001 6.368", "Ga 4.008 4.007 6.368", "Ga 4.008 0.000 6.367", "Ga 0.001 4.006 6.367", "As 2.005 0.000 7.784", "As 6.012 4.008 7.785", "As 6.012 0.000 7.784", "As 2.005 4.006 7.784", "Ga 2.004 2.003 9.201", "Ga 6.012 6.011 9.202", "Ga 2.005 6.011 9.200", "Ga 6.010 2.004 9.200", "As 4.008 2.005 10.618", "As 0.001 6.011 10.617", "As 4.008 6.012 10.618", "As -0.001 2.004 10.617", "Ga -0.001 0.000 12.034", "Ga 4.007 4.008 12.035", "Ga 4.006 0.001 12.034", "Ga 0.000 4.008 12.034", "As 2.003 0.002 13.451", "As 6.010 4.010 13.451", "As 6.010 0.003 13.450", "As 2.003 4.009 13.451", "Ga 2.001 2.006 14.867", "Ga 6.009 6.014 14.867", "Ga 2.002 6.013 14.868", "Ga 6.008 2.006 14.867", "As 4.005 2.007 16.284", "As -0.002 6.013 16.284", "As 4.006 6.014 16.284", "As -0.003 2.006 16.284", "Ga -0.002 0.002 17.700", "Ga 4.005 4.010 17.701", "Ga 4.004 0.003 17.701", "Ga -0.003 4.010 17.700", "As 2.000 0.003 19.118", "As 6.008 4.011 19.118", "As 6.008 0.004 19.117", "As 2.000 4.010 19.117", "Ga 2.001 2.007 20.535", "Ga 6.008 6.015 20.534", "Ga 2.001 6.014 20.534", "Ga 6.008 2.007 20.534", "As 4.004 2.006 21.951", "As -0.003 6.013 21.950", "As 4.004 6.014 21.951", "As -0.003 2.007 21.951", "Ga -0.002 0.002 23.366", "Ga 4.005 4.010 23.366", "Ga 4.005 0.002 23.368", "Ga -0.003 4.010 23.368", "As 2.000 0.000 24.783", "As 6.007 4.008 24.783", "As 6.011 0.001 24.783", "As 2.003 4.008 24.783", "Ga 2.004 2.004 26.198", "Ga 6.011 6.012 26.198", "Ga 2.004 6.011 26.201", "Ga 6.012 2.004 26.201", "As 4.006 2.003 27.619", "As -0.002 6.011 27.619", "As 4.009 6.009 27.619", "As 0.003 2.003 27.619", "Al 0.002 -0.001 29.036", "Al 4.009 4.006 29.037", "Ga 4.009 -0.001 29.037", "Ga 0.001 4.007 29.036", "As 2.002 -0.002 30.456", "As 6.010 4.006 30.456", "As 6.015 -0.003 30.457", "As 2.007 4.004 30.457", "Al 2.006 2.000 31.876", "Al 6.012 6.009 31.876", "Ga 2.005 6.008 31.878", "Ga 6.013 2.002 31.878", "As 4.007 2.003 33.297", "As -0.002 6.010 33.297", "As 4.012 6.006 33.297", "As 0.006 1.998 33.297", "Al 0.002 -0.003 34.717", "Al 4.009 4.004 34.717", "Ga 4.010 -0.003 34.718", "Ga 0.001 4.005 34.717", "As 2.003 -0.001 36.137", "As 6.010 4.007 36.137", "As 6.016 -0.005 36.137", "As 2.008 4.002 36.137", "Al 2.005 2.001 37.557", "Al 6.012 6.008 37.557", "Ga 2.005 6.008 37.557", "Ga 6.012 2.001 37.558", "As 4.006 2.004 38.977", "As -0.002 6.011 38.977", "As 4.011 6.006 38.978", "As 0.004 1.999 38.977", "Al 0.000 -0.002 40.397", "Al 4.007 4.005 40.398", "Ga 4.007 -0.002 40.398", "Ga 0.000 4.005 40.397", "As 2.001 0.001 41.818", "As 6.008 4.009 41.818", "As 6.013 -0.004 41.818", "As 2.006 4.003 41.817", "Al 2.002 2.002 43.238", "Al 6.010 6.010 43.238", "Ga 2.002 6.010 43.238", "Ga 6.010 2.003 43.238", "As 4.003 2.006 44.658", "As -0.004 6.013 44.658", "As 4.008 6.008 44.658", "As 0.001 2.001 44.658", "Al -0.003 0.000 46.078", "Al 4.004 4.007 46.078", "Ga 4.004 0.000 46.078", "Ga -0.003 4.007 46.078", "As 1.998 0.004 47.498", "As 6.005 4.011 47.498", "As 6.011 -0.001 47.498", "As 2.003 4.006 47.498", "Al 2.001 2.005 48.918", "Al 6.008 6.012 48.918", "Ga 2.001 6.012 48.918", "Ga 6.008 2.005 48.918", "As 4.002 2.008 50.338", "As -0.005 6.015 50.338", "As 4.007 6.010 50.338", "As 0.000 2.002 50.338", "Al -0.002 0.001 51.759", "Al 4.005 4.009 51.759", "Ga 4.006 0.002 51.757", "Ga -0.002 4.008 51.757", "As 2.001 0.003 53.178", "As 6.008 4.012 53.178", "As 6.010 0.000 53.179", "As 2.003 4.006 53.179", "Al 2.003 2.005 54.598", "Al 6.010 6.013 54.598", "Ga 2.003 6.012 54.599", "Ga 6.010 2.006 54.599", "As 4.005 2.007 56.016", "As -0.002 6.013 56.016", "As 4.008 6.010 56.016", "As 0.000 2.003 56.016"], "doped": ["Ga -0.052 0.021 0.698", "Ga 3.955 4.029 0.698", "Ga 3.955 0.021 0.695", "Ga -0.052 4.029 0.696", "As 1.954 0.023 2.110", "As 5.962 4.030 2.110", "As 5.961 0.020 2.110", "As 1.953 4.027 2.110", "Ga 1.960 2.025 3.524", "Ga 5.968 6.032 3.524", "Ga 1.960 6.032 3.522", "Ga 5.968 2.025 3.522", "As 3.966 2.025 4.937", "As -0.041 6.032 4.937", "As 3.965 6.032 4.937", "As -0.042 2.024 4.937", "Ga -0.035 0.021 6.350", "Ga 3.972 4.028 6.350", "Ga 3.973 0.021 6.350", "Ga -0.035 4.028 6.350", "As 1.971 0.021 7.763", "As 5.978 4.028 7.764", "As 5.978 0.020 7.764", "As 1.971 4.028 7.764", "Ga 1.977 2.024 9.177", "Ga 5.984 6.032 9.177", "Ga 1.977 6.032 9.177", "Ga 5.984 2.024 9.177", "As 3.983 2.023 10.591", "As -0.024 6.032 10.590", "As 3.982 6.031 10.591", "As -0.024 2.023 10.590", "Ga -0.018 0.020 12.004", "Ga 3.989 4.027 12.004", "Ga 3.989 0.020 12.005", "Ga -0.017 4.027 12.002", "As 1.987 0.020 13.419", "As 5.996 4.027 13.415", "As 5.995 0.020 13.418", "As 1.987 4.027 13.418", "Ga 1.993 2.024 14.832", "Ga 6.002 6.029 14.830", "Ga 1.993 6.030 14.832", "Ga 6.002 2.025 14.830", "As 4.001 2.025 16.243", "As -0.009 6.029 16.247", "As 4.001 6.028 16.243", "As -0.009 2.024 16.247", "Ga -0.003 0.019 17.658", "Ga 4.006 4.027 17.659", "Ga 4.010 0.019 17.651", "Ga -0.003 4.027 17.663", "As 2.010 0.018 19.061", "As 6.008 4.026 19.078", "As 6.009 0.019 19.073", "As 2.005 4.026 19.075", "Ga 2.015 2.015 20.480", "Ga 6.014 6.032 20.490", "Ga 2.015 6.037 20.481", "Ga 6.014 2.021 20.490", "As 4.011 2.019 21.908", "As 0.013 6.039 21.891", "As 4.011 6.033 21.908", "As 0.014 2.013 21.889", "Ga 0.006 0.019 23.318", "Ga 4.014 4.026 23.319", "Ga 4.016 0.019 23.330", "Ga 0.033 4.025 23.280", "As 2.005 0.019 24.743", "As 6.053 4.023 24.683", "As 6.024 0.019 24.743", "As 2.007 4.026 24.735", "Ga 2.007 2.024 26.155", "Ga 6.052 5.997 26.117", "Ga 2.010 6.029 26.156", "Ga 6.047 2.052 26.125", "As 4.040 2.080 27.524", "As 0.005 6.027 27.594", "As 4.050 5.972 27.518", "As 0.005 2.025 27.596", "Al -0.124 0.018 29.009", "Al 3.990 4.028 29.022", "Ga 4.216 0.017 28.797", "Ga -0.028 4.027 29.025", "As 1.507 0.024 30.780", "As 5.973 4.033 30.451", "As 5.965 0.023 30.477", "As 1.969 4.029 30.454", "Al 1.866 2.097 31.980", "Al 5.926 6.026 31.885", "Ga 1.863 5.960 31.986", "Ga 5.927 2.040 31.890", "As 3.916 2.035 33.318", "As -0.141 5.999 33.379", "As 3.921 6.029 33.318", "As -0.130 2.063 33.377", "Al -0.104 0.024 34.746", "Al 3.895 4.032 34.756", "Ga 3.909 0.025 34.743", "Ga -0.166 4.030 34.830", "As 1.901 0.026 36.162", "As 5.852 4.033 36.228", "As 5.909 0.021 36.171", "As 1.892 4.029 36.176", "Al 1.900 2.025 37.589", "Al 5.893 6.047 37.611", "Ga 1.902 6.037 37.590", "Ga 5.891 2.014 37.612", "As 3.889 2.021 39.026", "As -0.105 6.040 39.009", "As 3.896 6.041 39.025", "As -0.102 2.022 39.009", "Al -0.101 0.024 40.431", "Al 3.905 4.031 40.431", "Ga 3.896 0.023 40.448", "Ga -0.099 4.031 40.425", "As 1.893 0.025 41.860", "As 5.911 4.033 41.844", "As 5.914 0.021 41.850", "As 1.905 4.028 41.848", "Al 1.907 2.029 43.269", "Al 5.918 6.033 43.264", "Ga 1.906 6.031 43.269", "Ga 5.918 2.028 43.264", "As 3.913 2.030 44.682", "As -0.097 6.034 44.686", "As 3.918 6.030 44.681", "As -0.092 2.026 44.685", "Al -0.087 0.023 46.100", "Al 3.922 4.030 46.099", "Ga 3.922 0.023 46.097", "Ga -0.088 4.030 46.103", "As 1.918 0.025 47.515", "As 5.923 4.032 47.518", "As 5.928 0.020 47.516", "As 1.922 4.027 47.516", "Al 1.926 2.026 48.932", "Al 5.933 6.034 48.933", "Ga 1.926 6.034 48.932", "Ga 5.932 2.025 48.933", "As 3.929 2.028 50.350", "As -0.078 6.036 50.349", "As 3.933 6.030 50.350", "As -0.074 2.022 50.349", "Al -0.069 0.022 51.767", "Al 3.938 4.029 51.767", "Ga 3.938 0.022 51.765", "Ga -0.069 4.029 51.764", "As 1.935 0.024 53.184", "As 5.943 4.031 53.183", "As 5.944 0.019 53.183", "As 1.937 4.027 53.183", "Al 1.943 2.025 54.599", "Al 5.951 6.033 54.599", "Ga 1.943 6.032 54.599", "Ga 5.951 2.025 54.599", "As 3.948 2.027 56.014", "As -0.059 6.034 56.014", "As 3.950 6.031 56.013", "As -0.058 2.023 56.014", "H 2.881 -0.001 29.796"]}, "run_times": ["r²SCAN relaxation in our DFT code, 27 runs (160 to 161 atoms): 239 to 1,083 s each on 16 vCPUs (AMD EPYC).", "search of the dopant's sites with the learned potential PET-MAD (160 atoms): 360 s on 16 vCPUs (AMD EPYC).", "r²SCAN relaxation in our DFT code, 6 runs (161 atoms): 636 to 1,284 s each on 32 vCPUs (AMD EPYC).", "r²SCAN single point in our DFT code, 2 runs (161 atoms): 438 to 484 s each on 60 vCPUs (AMD EPYC).", "r²SCAN single point in our DFT code, 13 runs (160 to 161 atoms): 361 to 799 s each on 32 vCPUs (AMD EPYC).", "HSE06 single point in our DFT code, 2 runs (160 atoms): 181 to 202 s each on 32 vCPUs (AMD EPYC).", "HSE06 single point in our DFT code, 8 runs (161 atoms): 201 to 572 s each on 60 vCPUs (AMD EPYC, Intel Xeon).", "r²SCAN single point in our DFT code, 10 runs (160 to 161 atoms): 109 to 281 s each on 16 vCPUs (AMD EPYC).", "r²SCAN band edges of a bulk crystal in our DFT code, 4 runs (2 to 8 atoms): 2 to 16 s each on 16 vCPUs (AMD EPYC).", "HSE06 band edges of a bulk crystal in our DFT code, 2 runs (2 to 8 atoms): 8 to 33 s each on 16 vCPUs (AMD EPYC)."]}